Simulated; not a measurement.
{"formula": "Li3GdAs2", "space_group": "P-3m1", "property": "effective masses", "method": {"name": "r²SCAN without spin–orbit coupling or phonons, as the bare bands' conductivity masses, averaged over each edge's carriers at 300 K", "program": "The DFT code and BoltzTraP2 26.3.1", "known_error": "We have no test on magnets, whose masses depend strongly on the functional."}, "notes": ["A carrier's mass is the harmonic mean over directions.", "The distance to the next band is the least at one k-point, among the states within 0.1 eV of the edge.", "Spin–orbit coupling on its heavy atoms can change the masses markedly.", "The moments are held in their order, which a real crystal may have lost at 300 K. Another order, even of nearly the same energy, can halve or double a heavy mass.", "The remaining notes are on the crystal's structure and ground state.", "r²SCAN can choose the wrong magnetic order, or give one to a crystal that really has none."], "caution": "The crystal's structure or ground state is in some doubt; see the notes after the results.", "structure": {"cell": {"a": 4.244, "c": 6.829}, "sites": [["Li", "1a", 0, 0, 0], ["Li", "2d", "1/3", "2/3", 0.1453], ["Gd", "1b", 0, 0, 0.5], ["As", "2d", "1/3", "2/3", 0.7528]], "relaxed_in": "r²SCAN", "starting_structure": "a calculated one, made by putting other elements into a structure from the Materials Project or the Crystallography Open Database and relaxing it with the learned potential PET-OMat"}, "values": {"electron_mass_mₑ": 0.38, "electron_masses_by_direction_mₑ": {"in the ab plane": 0.3, "along c": 0.76}, "electron_density_of_states_mass_mₑ": 1.1, "effective_density_of_conduction_states_at_300_K_per_cm3": 2.8e+19, "distance_to_the_next_conduction_band_of_its_spin_eV": 0.53, "hole_mass_mₑ": 0.41, "hole_masses_by_direction_mₑ": {"in the ab plane": 1.3, "along c": 0.17}, "hole_density_of_states_mass_mₑ": 0.76, "effective_density_of_valence_states_at_300_K_per_cm3": 1.7e+19, "distance_to_the_next_valence_band_of_its_spin_eV": 0.08}, "ground_state": {"method": "r²SCAN", "program": "dft", "energy_above_hull_meV_per_atom": 0, "magnetic_order": "antiferromagnetic", "kind_of_order_is_decided_in_this_method": false}, "notes_on_the_results": {"notes": ["The magnetic cell is twice as large as the crystal's primitive cell. That folds the bands, so the next band can be the same one, brought from another wavevector.", "The remaining notes are on the crystal's structure and ground state.", "The magnetic order is undecided, since the lowest states are too close to rank with confidence.", "The gap depends on the order: in r²SCAN and on the same k-points, another state, with a net moment of 7.0 μB per formula unit, has a gap that is 0.32 eV narrower.", "In r²SCAN, a gap as narrow as this crystal's is often half the real one, or less."]}, "run_times": {"this_property": ["r²SCAN single point with band energies, 6 runs (12 atoms, 225 k-points, spin-polarised): from 11 s (bands at 36 k-points) to 38 s (bands at 320 k-points) on 16 vCPUs (Intel Xeon), summing to 3.0 min.", "BoltzTraP2, band interpolation and Boltzmann transport (12 atoms, 8 bands, 646 irreducible k-points): 27 s on 4 vCPUs (AMD EPYC).", "Together these used 49 vCPU-minutes."]}}